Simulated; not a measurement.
{"formula": "C5H11N", "space_group": "P2_1/c", "property": "electric field gradients and quadrupole couplings", "method": {"name": "r²SCAN+rVV10", "program": "dft", "known_error": "In our tests on 74 crystals, 83 quadrupole couplings of various elements lay typically 10% from the measured ones, and within 25% four times in five, though small ones can be far off."}, "notes": ["The gradients are for atoms at rest. Vzz is the tensor's principal value of largest size. A coupling is the size of eQVzz/h, for the isotope's tabulated quadrupole moment Q (Stone, IAEA, INDC(NDS)-0833, 2021). A site's number counts its element's sites in the structure's order.", "Our tests had no ²H, and no ¹⁴N in a molecule. Where water or a CH₃, NH₃ or NH₄ group turns, a measured coupling is an average, and can be far smaller.", "The remaining notes are on the crystal's structure and ground state.", "In a crystal of molecules, the gap in r²SCAN+rVV10 was typically 35 to 45% narrower than by G₀W₀ in our tests."], "structure": {"cell": {"a": 8.441, "b": 5.137, "c": 11.781, "beta": 97.21}, "sites": [["C", "4e", 0.1297, 0.1654, 0.1215], ["C", "4e", 0.1836, 0.1663, 0.2502], ["C", "4e", 0.2671, 0.5882, 0.7874], ["C", "4e", 0.2707, 0.1038, 0.0566], ["C", "4e", 0.3487, 0.6503, 0.6003], ["H", "4e", 0.0375, 0.0161, 0.1016], ["H", "4e", 0.0747, 0.1482, 0.5938], ["H", "4e", 0.0818, 0.196, 0.2977], ["H", "4e", 0.1789, 0.7481, 0.7751], ["H", "4e", 0.2327, 0.0898, 0.9646], ["H", "4e", 0.2671, 0.1724, 0.7712], ["H", "4e", 0.2613, 0.6905, 0.0801], ["H", "4e", 0.3122, 0.5823, 0.8787], ["H", "4e", 0.3589, 0.2612, 0.07], ["H", "4e", 0.4526, 0.695, 0.5567], ["H", "4e", 0.4597, 0.6984, 0.2491], ["N", "4e", 0.4012, 0.6329, 0.7228]], "relaxed_in": "r²SCAN+rVV10", "starting_structure": "a measured one from the Crystallography Open Database"}, "values": {"sites": {"C1": {"Vzz_1e21_V_per_m2": -0.3, "asymmetry": 0.1}, "C2": {"Vzz_1e21_V_per_m2": -0.36, "asymmetry": 0.28}, "C3": {"Vzz_1e21_V_per_m2": 1.81, "asymmetry": 0.22}, "C4": {"Vzz_1e21_V_per_m2": -0.37, "asymmetry": 0.06}, "C5": {"Vzz_1e21_V_per_m2": 1.77, "asymmetry": 0.21}, "H1": {"Vzz_1e21_V_per_m2": 2.72, "asymmetry": 0.01, "isotope": "2H", "quadrupole_coupling_size_MHz": 0.188, "highest_NQR_line_MHz": 0.142}, "H2": {"Vzz_1e21_V_per_m2": 2.75, "asymmetry": 0.02, "isotope": "2H", "quadrupole_coupling_size_MHz": 0.19, "highest_NQR_line_MHz": 0.143}, "H3": {"Vzz_1e21_V_per_m2": 2.77, "asymmetry": 0.01, "isotope": "2H", "quadrupole_coupling_size_MHz": 0.191, "highest_NQR_line_MHz": 0.144}, "H4": {"Vzz_1e21_V_per_m2": 2.56, "asymmetry": 0.04, "isotope": "2H", "quadrupole_coupling_size_MHz": 0.177, "highest_NQR_line_MHz": 0.134}, "H5": {"Vzz_1e21_V_per_m2": 2.77, "asymmetry": 0.02, "isotope": "2H", "quadrupole_coupling_size_MHz": 0.191, "highest_NQR_line_MHz": 0.144}, "H6": {"Vzz_1e21_V_per_m2": 2.7, "asymmetry": 0.02, "isotope": "2H", "quadrupole_coupling_size_MHz": 0.187, "highest_NQR_line_MHz": 0.141}, "H7": {"Vzz_1e21_V_per_m2": 2.55, "asymmetry": 0.03, "isotope": "2H", "quadrupole_coupling_size_MHz": 0.176, "highest_NQR_line_MHz": 0.134}, "H8": {"Vzz_1e21_V_per_m2": 2.73, "asymmetry": 0.04, "isotope": "2H", "quadrupole_coupling_size_MHz": 0.189, "highest_NQR_line_MHz": 0.143}, "H9": {"Vzz_1e21_V_per_m2": 2.71, "asymmetry": 0.02, "isotope": "2H", "quadrupole_coupling_size_MHz": 0.188, "highest_NQR_line_MHz": 0.142}, "H10": {"Vzz_1e21_V_per_m2": 2.73, "asymmetry": 0.04, "isotope": "2H", "quadrupole_coupling_size_MHz": 0.189, "highest_NQR_line_MHz": 0.144}, "H11": {"Vzz_1e21_V_per_m2": 2.94, "asymmetry": 0.17, "isotope": "2H", "quadrupole_coupling_size_MHz": 0.203, "highest_NQR_line_MHz": 0.161}, "N": {"Vzz_1e21_V_per_m2": -9.54, "asymmetry": 0.32, "Vzz_axis": "at 65° to the line to its nearest atom, an H", "isotope": "14N", "quadrupole_coupling_size_MHz": 4.72, "highest_NQR_line_MHz": 3.91}}}, "ground_state": {"method": "r²SCAN+rVV10", "program": "dft", "energy_above_hull_meV_per_atom": 78, "magnetic_order": "none"}, "notes_on_the_results": {"notes": ["By Löwdin's projections, N's p orbital along the axis of Vzz holds 1.70 electrons, and the two across it 1.19 each on average. These counts move charge from anions to cations, so they compare only between sites with like neighbours, and to about 0.03 electron. In our tests such counts followed large changes of a gradient, but not always those of about 10%.", "The remaining notes are on the crystal's structure and ground state.", "Its volume ends 7% smaller than in the measured structure from which it began. The calculation leaves out thermal and zero-point expansion."]}, "run_times": {"this_property": ["r²SCAN+rVV10 single point with electric field gradients (68 atoms, 80 k-points): 11 s on 16 vCPUs (AMD EPYC).", "r²SCAN+rVV10 single point (68 atoms, 80 k-points): 17 s on 16 vCPUs (AMD EPYC).", "Together these used 7.5 vCPU-minutes."]}}